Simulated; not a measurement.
{"formula": "TeSeO", "space_group": "P2_1/m", "property": "infrared spectrum", "method": {"name": "r²SCAN+rVV10, from the harmonic vibrations at Γ and the Born charges, with the response to a field in r²SCAN", "program": "our DFT code", "known_error": "In our tests of r²SCAN on 200 measured infrared and Raman lines of 41 crystals, half of the frequencies were within 1.6% and nine in ten within 7%, soft ones worst, but no intensity was compared with a measurement."}, "notes": ["By symmetry, the optical modes are 6Ag + 3Bg, seen in Raman spectra alone; and 2Au + 4Bu, seen in infrared spectra alone.", "Only a few kinds of bond are examined in naming a mode's motion, so it may also stretch others.", "The lines are at their harmonic, transverse frequencies, and a negative one is imaginary. Stability away from Γ wasn't calculated. Intensities are areas, averaged over directions and for a mole of the formula as it's written. A relative one has the largest as 100, and is null where symmetry forbids the line. Brackets give the direction of the field that is absorbed. Only the main shares of the kinetic energy are given.", "The values leave out spin–orbit coupling.", "The remaining notes are on the crystal's structure and ground state.", "The gap in r²SCAN+rVV10 is typically 20 to 30% too narrow, by our tests."], "caution": "Some of these results are doubtful; see the notes after them.", "values": {"infrared_active_lines": 6, "strongest_line_cm-1": null, "as_calculated_for_the_unstable_structure": {"strongest_line_cm-1": null, "its_intensity_km_per_mol": null, "total_intensity_km_per_mol": 3046, "highest_polar_longitudinal_frequency_cm-1": 676, "lines": [{"frequency_cm-1": -35, "symmetry": "Au (∥ b)", "relative_intensity": 100, "raman_active": false, "kinetic_energy": "O 43%, Te 36%, Se 21%"}, {"frequency_cm-1": -27, "symmetry": "Bg", "relative_intensity": null, "raman_active": true, "kinetic_energy": "Te 89%"}, {"frequency_cm-1": 58, "symmetry": "Ag", "relative_intensity": null, "raman_active": true, "kinetic_energy": "Se 59%, Te 40%"}, {"frequency_cm-1": 98, "symmetry": "Bu (⊥ b)", "relative_intensity": 1, "raman_active": false, "kinetic_energy": "Se 63%, Te 31%"}, {"frequency_cm-1": 108, "symmetry": "Ag", "relative_intensity": null, "raman_active": true, "kinetic_energy": "Se 73%, Te 26%"}, {"frequency_cm-1": 162, "symmetry": "Bg", "relative_intensity": null, "raman_active": true, "kinetic_energy": "Se 90%"}, {"frequency_cm-1": 193, "symmetry": "Ag", "relative_intensity": null, "raman_active": true, "kinetic_energy": "Te 64%, Se 33%"}, {"frequency_cm-1": 203, "symmetry": "Au (∥ b)", "relative_intensity": 7, "raman_active": false, "kinetic_energy": "O 50%, Se 43%"}, {"frequency_cm-1": 224, "symmetry": "Bu (⊥ b)", "relative_intensity": 6, "raman_active": false, "kinetic_energy": "Se 64%, Te 33%"}, {"frequency_cm-1": 251, "symmetry": "Ag", "relative_intensity": null, "raman_active": true, "kinetic_energy": "Te 64%, Se 33%"}, {"frequency_cm-1": 314, "symmetry": "Ag", "relative_intensity": null, "raman_active": true, "kinetic_energy": "O 98%"}, {"frequency_cm-1": 318, "symmetry": "Bu (⊥ b)", "relative_intensity": 26, "raman_active": false, "kinetic_energy": "O 87%"}, {"frequency_cm-1": 402, "symmetry": "Bg", "relative_intensity": null, "raman_active": true, "kinetic_energy": "O 98%"}, {"frequency_cm-1": 608, "symmetry": "Bu (⊥ b)", "relative_intensity": 53, "raman_active": false, "kinetic_energy": "O 89%", "motion": "stretches Te–O"}, {"frequency_cm-1": 614, "symmetry": "Ag", "relative_intensity": null, "raman_active": true, "kinetic_energy": "O 95%", "motion": "stretches Te–O"}]}}, "structure": {"cell": {"a": 4.264, "b": 3.704, "c": 7.868, "beta": 96.28}, "sites": [["Te", "2e", 0.0633, 0.25, 0.3232], ["Se", "2e", 0.2778, 0.25, 0.8499], ["O", "2e", 0.7828, 0.25, 0.4998]], "relaxed_in": "r²SCAN+rVV10", "starting_structure": "a calculated one from the Alexandria database"}, "ground_state": {"method": "r²SCAN+rVV10", "program": "our DFT code", "energy_above_hull_meV_per_atom": 82, "magnetic_order": "none"}, "repeats": [{"of": "the infrared spectrum", "report": ["Where the record gives no value, any figure that this repeat has for it isn't a value either.", "The force constants were calculated again, by displacements in VASP with r²SCAN+rVV10, on the first calculation's structure, with no atom relaxed again. The highest mode lies at 613 cm⁻¹. The lowest lies at 26i."]}], "notes_on_the_results": {"notes": ["The mode at 35i cm⁻¹ would give the strongest line if its frequency were real. No line or strength counts as a value, since the structure is unstable.", "The Born charges, as means over directions and each element's atoms, are 4.92 for Te, −1.85 for Se and −3.08 for O. A line's dipole needn't follow from the mean Born charges, since their principal values run from 2.17 to 7.51 for Te, from −3.19 to −0.70 for Se and from −4.32 to −1.00 for O.", "An imaginary frequency means that in r²SCAN+rVV10 the crystal would distort along that vibration. Moving the atoms along the vibration at 35i cm⁻¹ would lower the space group to P2_1."]}, "run_times": {"this_property": ["Our DFT code, r²SCAN+rVV10 finite-difference Γ-point phonons with their ground state (6 atoms, 140 k-points): 37 s on 16 vCPUs (AMD EPYC).", "Our DFT code, r²SCAN DFPT permittivity and Born charges with their ground state (6 atoms, 140 k-points, 400-point k-mesh for the density and further k-points of its own for the field's response): 34 s on 16 vCPUs (AMD EPYC).", "Together these used 19 vCPU-minutes."]}}